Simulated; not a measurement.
{"formula": "Na2MgZr2Te6", "space_group": "C2/m", "property": "orbital make-up of the electronic states", "method": {"name": "r²SCAN+rVV10, with Löwdin's projections of the states", "program": "our DFT code", "known_error": "In our tests on 61 crystals, our DFT code and VASP agreed within 0.05 eV on a centre and 1 point on a share nine times in ten, but another choice of orbitals often changes a share by 10 to 60% of itself, and typically moves a centre by 0.1 eV, or by 0.3 for an early metal's d and 0.7 for a metal's p."}, "notes": ["Our DFT code projects the states on free atoms' orbitals, made orthogonal by Löwdin's method, and our own script averages over energy, so counts and shares are approximate.", "A shell's centre is the mean energy of the middle 80% of its filled states, over all its element's atoms, and its marks are the means around their 10% and 90% points. Its count includes its share of the bonds, so a formally empty shell has one too.", "Energies are from the valence-band top, and states are counted down to −17 eV. A shell may have gaps between its marks, so its centre is a mean and needn't be a level. Weight in a distant band can pull a mark far out, and the centre too.", "The shares of the highest filled and the lowest empty state are means over any states that are degenerate with them. Those within 0.3 eV can differ, since a flatter band nearby can outweigh that state.", "The rest of the states lies in shells that aren't named, such as most elements' outer s, or in no orbital, as between the atoms. Most metals' empty p shells aren't projected on, so their neighbours' counts and shares take in part of that weight.", "These states are calculated without spin–orbit coupling, which would split Te 5p, and could mix or swap the make-up of the band edges.", "The remaining notes are on the crystal's structure and ground state.", "Without spin–orbit coupling, a narrow gap in r²SCAN+rVV10 of a compound of Sb, Te, Hg or Tl can be too wide as well as too narrow.", "With spin–orbit coupling a gap in r²SCAN+rVV10 is usually too narrow, so it needn't be nearer the real one than the gap without."], "structure": {"cell": {"a": 7.183, "b": 12.514, "c": 7.844, "beta": 107.91}, "sites": [["Na", "4g", 0, 0.1647, 0], ["Mg", "2c", 0, 0, 0.5], ["Zr", "4h", 0, 0.3321, 0.5], ["Te", "4i", 0.2662, 0, 0.2752], ["Te", "8j", 0.2455, 0.1679, 0.7258]], "relaxed_in": "r²SCAN+rVV10", "starting_structure": "a calculated one from the Alexandria database"}, "values": {"filled_shells": {"Zr 4d": {"electrons_per_atom": 2.7, "centre_eV": null, "lower_mark_eV": null, "upper_mark_eV": -1.4}, "Te 5s": {"electrons_per_atom": 1.8, "centre_eV": -10.82, "lower_mark_eV": -11.3, "upper_mark_eV": -9.4}, "Te 5p": {"electrons_per_atom": 4.8, "centre_eV": -2.37, "lower_mark_eV": -3.9, "upper_mark_eV": -0.9}}, "shares_within_0.3_eV_of_the_valence_band_top_percent": {"Te 5p": 93, "Zr 4d": 5, "the rest": 2}, "shares_within_0.3_eV_of_the_conduction_band_bottom_percent": {"Zr 4d": 75, "Te 5p": 14, "Te 5s": 1, "the rest": 11}, "shares_of_the_highest_filled_state_percent": {"Te 5p": 98, "the rest": 2}, "shares_of_the_lowest_empty_state_percent": {"Zr 4d": 76, "Te 5p": 12, "Te 5s": 1, "the rest": 11}}, "ground_state": {"method": "r²SCAN+rVV10", "program": "our DFT code", "energy_above_hull_meV_per_atom": 22, "magnetic_order": "none"}, "notes_on_the_results": {"notes": ["Part of Zr 4d lies far down, among the s bands, which pull its lower mark down to −7.4 eV, and can pull its centre too, which comes out at −2.81 eV, so neither is given as a value."]}, "run_times": {"this_property": ["Our DFT code, r²SCAN+rVV10 single point with density of states (11 atoms, 100 k-points, 800-point k-mesh for the density of states): 45 s on 16 vCPUs (Intel Xeon)."]}}